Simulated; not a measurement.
{"formula": "RbBrF6", "space_group": "R-3m", "property": "effective masses", "method": {"name": "r²SCAN without spin–orbit coupling or phonons, as the bare bands' conductivity masses, averaged over each edge's carriers at 300 K", "program": "The DFT code and BoltzTraP2 26.3.1"}, "notes": ["A carrier's mass is the harmonic mean over directions.", "The distance to the next band is the least at one k-point, among the states within 0.1 eV of the edge.", "Coordinates of k are in the reciprocal axes of the conventional cell.", "The remaining notes are on the crystal's structure and ground state.", "The gap of a halide in r²SCAN is typically 25 to 35% too narrow, by our tests."], "caution": "Some of these results are doubtful; see the notes after them.", "values": {"electron_mass_mₑ": 5.5, "electron_masses_by_direction_mₑ": {"in the ab plane": 7.3, "along c": 3.7}, "electron_density_of_states_mass_mₑ": 21, "effective_density_of_conduction_states_at_300_K_per_cm3": 2.4e+21, "conduction_bottom_at": "zone-boundary point k = (0.5, 0, 0.5)", "distance_to_the_next_conduction_band_eV": 0.0, "hole_mass_mₑ": 6.2, "hole_masses_by_direction_mₑ": {"in the ab plane": 9.7, "along c": 3.6}, "hole_density_of_states_mass_mₑ": 9.7, "effective_density_of_valence_states_at_300_K_per_cm3": 7.6e+20, "valence_top_at": "near k = (0, 0, 0.88)", "distance_to_the_next_valence_band_eV": 1.43}, "structure": {"cell": {"a": 7.761, "c": 7.575}, "sites": [["Rb", "3a", 0, 0, 0], ["Br", "3b", 0, 0, 0.5], ["F", "18h", 0.1127, 0.8873, 0.6469]], "relaxed_in": "r²SCAN", "starting_structure": "a calculated one from the Materials Cloud three-dimensional crystals database, as copied in the data set Massive Atomic Diversity"}, "ground_state": {"method": "r²SCAN", "program": "dft", "energy_above_hull_meV_per_atom": 0, "magnetic_order": "none"}, "notes_on_the_results": {"on_the_method": {"known_error": "We have no test on bands as narrow as its electrons' and holes', whose masses depend strongly on the functional, and whose real carriers often hop as small polarons."}}, "run_times": {"this_property": ["r²SCAN single point with band energies, 2 runs (8 atoms, 108 k-points): 5 s (bands at 1 k-point) and 8 s (bands at 60 k-points) on 4 vCPUs (AMD EPYC).", "r²SCAN single point with band energies, 4 runs (8 atoms, 108 k-points): from 5 s (bands at 266 k-points) to 8 s (bands at 320 k-points) on 16 vCPUs (AMD EPYC), summing to 27 s.", "BoltzTraP2, band interpolation and Boltzmann transport (8 atoms, 4 bands, 570 irreducible k-points): 10 s on 4 vCPUs (Intel Xeon).", "Together these used 8.7 vCPU-minutes."]}}